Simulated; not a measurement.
{"formula": "KCuF3", "space_group": "P4/mbm", "property": "effective masses", "method": {"name": "r²SCAN without spin–orbit coupling or phonons, as the bare bands' conductivity masses, averaged over each edge's carriers at 300 K", "program": "The DFT code and BoltzTraP2 26.3.1", "known_error": "We have no test on magnets or on bands as narrow as its electrons', whose masses depend strongly on the functional, and whose real carriers often hop as small polarons."}, "notes": ["A carrier's mass is the harmonic mean over directions.", "The distance to the next band is the least at one k-point, among the states within 0.1 eV of the edge.", "The moments are held in their order, which a real crystal may have lost at 300 K. Another order, even of nearly the same energy, can halve or double a heavy mass.", "The remaining notes are on the crystal's structure and ground state.", "r²SCAN can choose the wrong magnetic order, or give one to a crystal that really has none."], "caution": "Some of these results are doubtful; see the notes after them.", "values": {"electron_mass_mₑ": 3.2, "electron_masses_by_direction_mₑ": {"in the ab plane": 8.9, "along c": 1.4}, "electron_density_of_states_mass_mₑ": 7.8, "effective_density_of_conduction_states_at_300_K_per_cm3": 5.5e+20, "distance_to_the_next_conduction_band_of_its_spin_eV": 0.0, "hole_mass_mₑ": 2.9, "hole_masses_by_direction_mₑ": {"in the ab plane": 2.4, "along c": 5.1}, "hole_density_of_states_mass_mₑ": 9.0, "effective_density_of_valence_states_at_300_K_per_cm3": 6.8e+20, "distance_to_the_next_valence_band_of_its_spin_eV": 0.0}, "structure": {"cell": {"a": 5.827, "c": 3.907}, "sites": [["K", "2a", 0, 0, 0], ["Cu", "2c", 0, 0.5, 0.5], ["F", "2d", 0, 0.5, 0], ["F", "4h", 0.2288, 0.7288, 0.5]], "relaxed_in": "r²SCAN", "starting_structure": "a calculated one from the Materials Project"}, "ground_state": {"method": "r²SCAN", "program": "dft", "energy_above_hull_meV_per_atom": 0, "magnetic_order": "antiferromagnetic"}, "notes_on_the_results": {"notes": ["The gap of these bands, 1.24 eV, is well under HSE06's, 4.43, but HSE06 can overstate the gaps of such compounds, so either may be the nearer.", "The magnetic cell is twice as large as the crystal's primitive cell. That folds the bands, so the next band can be the same one, brought from another wavevector.", "The remaining notes are on the crystal's structure and ground state.", "Without a U, the gap in r²SCAN of a compound with moments on an open d shell can be several times too narrow."]}, "run_times": {"this_property": ["r²SCAN single point with band energies, 7 runs (20 atoms, 150 k-points, spin-polarised): from 10 s (bands at 2 k-points) to 48 s (bands at 320 k-points) on 16 vCPUs (AMD EPYC), summing to 3.8 min.", "BoltzTraP2, band interpolation and Boltzmann transport (20 atoms, 10 bands, 659 irreducible k-points): 13 s on 4 vCPUs (Intel Xeon).", "Together these used 61 vCPU-minutes."]}}